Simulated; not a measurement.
{"formula": "Ag2CuRhF6", "space_group": "P2_1/c", "property": "electric field gradients and quadrupole couplings", "method": {"name": "r²SCAN", "program": "dft", "known_error": "In our tests on 74 crystals, 83 quadrupole couplings of various elements lay typically 10% from the measured ones, and within 25% four times in five, though small ones can be far off."}, "notes": ["The gradients are for atoms at rest. Vzz is the tensor's principal value of largest size. A coupling is the size of eQVzz/h, for the isotope's tabulated quadrupole moment Q (Stone, IAEA, INDC(NDS)-0833, 2021). A site's number counts its element's sites in the structure's order.", "The remaining notes are on the crystal's structure and ground state.", "r²SCAN puts Cu's and Ag's filled d levels too high, so such a compound's gap is typically 1 to 2 eV too narrow, and can close."], "structure": {"cell": {"a": 5.7, "b": 5.65, "c": 9.772, "beta": 125.39}, "sites": [["Ag", "4e", 0.2386, 0.0431, 0.7483], ["Cu", "2a", 0, 0, 0], ["Rh", "2d", 0.5, 0, 0.5], ["F", "4e", 0.1694, 0.2041, 0.4561], ["F", "4e", 0.2507, 0.7121, 0.4531], ["F", "4e", 0.3422, 0.0126, 0.2531]], "relaxed_in": "r²SCAN", "starting_structure": "a calculated one from the Alexandria database"}, "values": {"sites": {"Ag": {"Vzz_1e21_V_per_m2": -2.81, "asymmetry": 0.48}, "Cu": {"Vzz_1e21_V_per_m2": 0.26, "asymmetry": 0.33, "Vzz_axis": "at 77° to its shortest bond (to F)", "isotope": "63Cu", "quadrupole_coupling_size_MHz": 1.39, "highest_NQR_line_MHz": 0.707}, "Rh": {"Vzz_1e21_V_per_m2": -0.9, "asymmetry": 0.49}, "F1": {"Vzz_1e21_V_per_m2": 13.1, "asymmetry": 0.14}, "F2": {"Vzz_1e21_V_per_m2": 13.1, "asymmetry": 0.15}, "F3": {"Vzz_1e21_V_per_m2": 13.0, "asymmetry": 0.25}}}, "ground_state": {"method": "r²SCAN", "program": "dft", "energy_above_hull_meV_per_atom": 68, "magnetic_order": "none"}, "notes_on_the_results": {"notes": ["By Löwdin's projections, Cu's d orbitals hold 9.66 electrons, and dxy + dx²−y² − (dxz + dyz)/2 − dz² is +0.01, with z along the axis of Vzz. These counts move charge from anions to cations, so they compare only between sites with like neighbours, and to about 0.03 electron. A positive imbalance makes Vzz more positive, but uneven p orbitals, which aren't counted, often outweigh it."]}, "run_times": {"this_property": ["r²SCAN single point with electric field gradients (20 atoms, 150 k-points): 12 s on 16 vCPUs (AMD EPYC).", "r²SCAN single point (20 atoms, 150 k-points): 18 s on 16 vCPUs (AMD EPYC).", "Together these used 8.0 vCPU-minutes."]}}